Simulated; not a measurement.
{"material": "amorphous Si₅₉Mg₂₈Zr₈Y₅ oxynitride with 15% N", "nominal_atomic_percent": {"Mg": 10.87, "N": 9.18, "O": 52.01, "Si": 22.9, "Y": 1.94, "Zr": 3.1}, "how_its_cells_were_made": "The learned potential PET-MAD-S 1.6 cooled 6 melts of about 101 atoms (starting temperature 3600 to 4300 K) at 79 to 95 K/ps, with its pressure corrected to DFT's, to 45% of their starting temperature, and then to 300 K in a few ps. VASP, in r²SCAN+rVV10 without spin, then relaxed each glass's atoms and volume at 0 K. Springs kept the hot anions from pairing. So fast a quench leaves more disorder than a real glass has, and the composition may really crystallise or unmix.", "cell": "Number 1 of 6. One cell's values scatter about the glass's.", "atoms_in_the_cell": {"Mg": 11, "N": 10, "O": 53, "Si": 24, "Y": 2, "Zr": 3}, "structure": {"method": "A learned potential's quench, last relaxed in r²SCAN+rVV10 by our DFT code.", "cubic_cell_side_angstrom": 10.949, "positions_angstrom": {"Mg": [[6.88, 4.11, 2.35], [2.91, 4.61, 7.56], [3.69, 1.28, 9.72], [9.71, 3.55, 2.6], [10.07, 1.58, 4.64], [1.27, 6.76, 5.04], [10.41, 6.27, 2.58], [7.91, 8.88, 8.33], [3.45, 10.87, 2.16], [9.28, 10.42, 10.67], [0.98, 1.7, 0.12]], "N": [[9.67, 5.23, 6.83], [6.3, 1.48, 7.05], [2.88, 2.68, 0.23], [4.75, 0.79, 0.48], [7.65, 6.23, 5.18], [5.46, 3.51, 0.95], [6.03, 5.1, 9.68], [6.59, 4.3, 7.09], [2.84, 9.59, 3.79], [0.09, 10.49, 3.92]], "O": [[7.8, 9.73, 4.17], [4.11, 3.28, 6.65], [5.03, 6.06, 5.63], [1.68, 1.63, 7.73], [4.79, 10.75, 5.45], [9.48, 7.61, 3.79], [6.04, 10.18, 2.25], [9.8, 1.51, 10.81], [1.98, 0.29, 10.02], [2.7, 4.53, 3.57], [7.12, 7.65, 2.68], [10.92, 5.41, 4.54], [10.05, 2.49, 7.99], [1.98, 0.19, 5.71], [1.11, 4.1, 7.74], [1.57, 9.88, 7.91], [3.24, 4.97, 9.55], [3.41, 9.05, 9.49], [0.28, 2.92, 5.7], [2.53, 5.34, 1.0], [8.6, 10.76, 8.78], [10.67, 7.31, 0.94], [9.11, 8.14, 6.64], [7.35, 2.56, 10.05], [8.47, 5.43, 2.66], [5.78, 9.39, 10.74], [3.8, 8.44, 6.16], [6.3, 9.75, 7.51], [5.04, 2.79, 9.05], [1.51, 0.33, 1.74], [0.75, 8.63, 5.43], [6.04, 4.14, 4.25], [0.8, 3.93, 10.31], [8.19, 2.89, 1.57], [0.87, 8.85, 10.32], [4.53, 7.07, 10.72], [1.48, 6.8, 2.96], [3.98, 1.86, 2.73], [10.25, 10.12, 1.42], [9.13, 3.4, 4.57], [3.9, 0.33, 7.78], [7.57, 0.4, 0.49], [9.28, 0.34, 6.0], [2.57, 6.14, 6.38], [4.46, 6.62, 8.08], [5.36, 8.57, 4.14], [10.38, 1.72, 2.7], [7.57, 6.69, 7.87], [8.52, 4.69, 9.28], [3.4, 9.08, 1.11], [10.88, 6.62, 9.3], [0.35, 4.56, 2.12], [9.15, 8.54, 9.97]], "Si": [[4.57, 5.97, 9.57], [6.05, 10.74, 0.71], [8.65, 6.57, 6.57], [0.55, 2.67, 7.28], [0.01, 0.26, 2.38], [5.98, 3.48, 10.31], [1.94, 9.74, 9.48], [3.99, 6.89, 6.54], [5.42, 10.94, 6.97], [1.79, 5.23, 2.46], [10.15, 4.34, 5.42], [2.33, 4.21, 10.8], [8.11, 6.72, 3.59], [1.47, 9.92, 4.72], [6.62, 9.08, 3.29], [5.53, 2.93, 7.42], [7.22, 5.19, 8.47], [4.16, 9.36, 4.84], [6.37, 5.13, 5.52], [4.28, 2.3, 1.17], [8.31, 1.93, 0.3], [10.5, 7.77, 10.36], [2.32, 0.21, 7.27], [4.3, 8.67, 10.8]], "Y": [[4.02, 3.2, 4.39], [1.32, 8.71, 1.76]], "Zr": [[10.44, 4.78, 8.89], [8.41, 1.2, 7.57], [9.57, 9.35, 5.01]]}}, "density": {"method": "The volume that VASP's r²SCAN+rVV10 gave after the learned potential's quench.", "known_error": "It was 4% from the measured density (root mean square) in 45 oxide glasses and dense films.", "g_per_cm3": 3.01}, "thermal_conductivity": {"method": "Calculated by the harmonic theory of Allen and Feldman, in r²SCAN+rVV10 without spin, by our plane-wave PAW DFT code. That relaxed the cell's atoms again at its volume, to 0.003 eV/Å, and found its force constants by perturbation theory, at 500 eV and Γ. They were interpolated to 4×4×4 wavevectors, with the long-ranged forces of the Born charges. A mode's diffusivity sums its couplings to the others by the heat flux, and we gave that sum's delta function a Gaussian's standard deviation of 1.4 meV, which is four spacings of the lower half of the modes. The modes have Bose–Einstein statistics, and the structure is frozen at every temperature. Anharmonicity, the long free paths of sound waves, any electrons' heat and a film's interfaces are left out.", "known_error": "It usually reads low, and it failed its check on films. For about 55 bulk oxide glasses at room temperature, it gave a median 0.8 of the measured value, and 0.65 to 1.1 for eight in ten. About a quarter of those were measured as diffusivities, which we multiplied by our own heat capacities. For 19 oxide and nitride films the median was 0.8 too, but that range was 0.5 to 1.6, and it predicted the changes between one laboratory's films no better than assuming none. In–Zn and In–Ga–Zn oxides read 0.45 to 0.75, and no oxide of Hf or Zr could be checked. Other temperatures are nearly unchecked, and the cold values can be much lower still, as Si₃N₄'s was at 100 K.", "at_300_k_w_per_m_k": 0.929, "along_x_y_and_z_at_300_k_w_per_m_k": [0.934, 0.965, 0.887], "by_temperature_w_per_m_k": {"100 K": 0.441, "150 K": 0.635, "200 K": 0.767, "250 K": 0.861, "300 K": 0.929, "400 K": 1.02, "500 K": 1.07, "600 K": 1.11}}, "dielectric_response": {"method": "Perturbation theory in r²SCAN+rVV10 by our DFT code, on a shifted 2×2×2 mesh, with the ions' part from the harmonic modes at Γ. One soft mode can dominate that part in a cell.", "known_error": "These weren't themselves checked against measurements. In 356 oxide cells both constants were a median 2% above those of a method in VASP, whose static constant erred by about 25% against measured oxides. That one was 1.6 to 1.8 times too high for five of nine films with much La or Zr, and only 0.4 to 0.6 of the four highest measured constants, those of Nb₂O₅, SrTa₂O₆, LaLuO₃ and a bismuth borate.", "electronic_dielectric_constant": 2.86, "static_dielectric_constant": 7.1, "mean_born_charges_e": {"Mg": 2.09, "N": -2.18, "O": -1.84, "Si": 3.16, "Y": 3.58, "Zr": 4.42}}, "run_times": ["r²SCAN+rVV10 relaxation, perturbation theory with a field and Allen–Feldman sums in our DFT code (103 atoms): 505 s on 16 vCPUs (AMD EPYC)."]}